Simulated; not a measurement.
{"formula": "CsVO(PO4)", "space_group": "P2_12_12_1", "property": "dielectric response", "method": {"name": "r²SCAN+U (U = 1 eV on V) finite displacements for the vibrations and the Born charges, by forces and Berry phases, and HSE06 perturbation theory for the electronic permittivity, at 0 K, in its magnetic order", "program": "dft", "known_error": "In our tests of this method on magnetic insulators in which HSE06 gave a value, most of them with a U, the electronic permittivity was typically 5% from the measured one (12 crystals, whose mean errors reached 10%), and the static one typically 7% (15, many measured at room temperature, whose mean errors reached 21%)."}, "notes": ["Perturbation theory here doesn't take r²SCAN with spin, so the electronic permittivity is HSE06's, on the same structure.", "The indices and the reflectance, at normal incidence, hold well below the gap and above the vibrations, and the polarisability is by Clausius and Mossotti's relation. A single permittivity is a mean over directions, and the single index and the reflectance follow from the mean electronic permittivity. The principal indices are listed lowest first, and the birefringence is their spread.", "Tensors have x along a and y in the plane of a and b, and a Born tensor is that of the atom at its site's listed position, with a row for each direction of the field. An element's sites are numbered in the structure's order.", "The listed frequencies are harmonic, at Γ and transverse, with each degenerate set given once. Stability away from Γ wasn't calculated.", "The static permittivity is for a cell that keeps its shape, so it leaves out any part from a piezoelectric strain.", "The remaining notes are on the crystal's structure and ground state.", "r²SCAN+U can choose the wrong magnetic order, or give one to a crystal that really has none.", "A U can give moments to a compound with one d electron that really has none, as it does the metal SrVO₃, and VO₂, whose ions really pair."], "caution": "The crystal's structure or ground state is in some doubt; see the notes after the results.", "structure": {"cell": {"a": 7.391, "b": 7.702, "c": 9.758}, "sites": [["Cs", "4a", 0.1311, 0.1357, 0.336], ["V", "4a", 0.1113, 0.5691, 0.5399], ["P", "4a", 0.1579, 0.3647, 0.8446], ["O", "4a", 0.0129, 0.7529, 0.6586], ["O", "4a", 0.0507, 0.9588, 0.0257], ["O", "4a", 0.1557, 0.5062, 0.9587], ["O", "4a", 0.1739, 0.7409, 0.3934], ["O", "4a", 0.1922, 0.4442, 0.7041]], "relaxed_in": "r²SCAN+U (U = 1 eV on V)", "starting_structure": "a measured one from the Crystallography Open Database"}, "values": {"static_permittivity": 5.43, "electronic_permittivity": 2.58, "ionic_permittivity": 2.85, "refractive_index": 1.61, "principal_refractive_indices": [1.576, 1.616, 1.626], "birefringence": 0.049, "reflectance_below_the_gap": 0.054, "electronic_polarisability_Å3_per_formula_unit": 11.4, "static_permittivity_tensor": [[5.41, 0, 0], [0, 5.09, 0], [0, 0, 5.8]], "electronic_permittivity_tensor": [[2.61, 0, 0], [0, 2.49, 0], [0, 0, 2.64]], "born_charges_e": [{"site": "Cs", "mean": 1.36, "tensor": [[1.44, 0.09, 0.1], [0, 1.39, -0.08], [-0.01, -0.01, 1.24]]}, {"site": "V", "mean": 3.06, "tensor": [[3.02, -0.07, -0.47], [0.02, 2.72, -0.08], [-0.24, -0.37, 3.44]]}, {"site": "P", "mean": 3.59, "tensor": [[3.58, 0.78, 0.86], [1.22, 3.04, -0.39], [-0.07, -0.6, 4.16]]}, {"site": "O1", "mean": -1.77, "tensor": [[-2.09, 1.16, 0.18], [1.22, -1.93, -0.5], [0.29, -0.59, -1.29]]}, {"site": "O2", "mean": -1.24, "tensor": [[-1.58, 0.6, -0.34], [0.57, -1.18, 0.32], [-0.25, 0.24, -0.97]]}, {"site": "O3", "mean": -1.56, "tensor": [[-1.71, 0.05, -0.53], [-0.02, -1.22, -0.31], [-0.42, -0.28, -1.74]]}, {"site": "O4", "mean": -1.55, "tensor": [[-1.6, 0.02, 0.59], [-0.02, -1.41, 0.27], [0.44, 0.31, -1.63]]}, {"site": "O5", "mean": -1.89, "tensor": [[-1.05, 0.09, -0.31], [-0.08, -1.4, 1.08], [-0.06, 1.17, -3.22]]}], "infrared_active_frequencies_cm-1": [52, 55, 55, 58, 63, 65, 73, 78, 80, 80, 102, 119, 122, 123, 129, 133, 141, 162, 168, 182, 191, 221, 222, 235, 257, 258, 266, 271, 279, 281, 291, 315, 328, 356, 359, 365, 374, 380, 393, 409, 436, 440, 531, 533, 540, 557, 570, 572, 579, 587, 594, 638, 651, 664, 948, 955, 955, 965, 966, 969, 999, 1001, 1002, 1053, 1055, 1067, 1131, 1142, 1165], "permittivity_that_each_adds": [0.02, 0.01, 0.03, 0.0, 0.01, 0.0, 0.39, 0.5, 0.48, 0.07, 0.01, 0.02, 0.0, 0.0, 0.0, 0.03, 0.02, 0.0, 0.0, 0.0, 0.0, 0.01, 0.01, 0.0, 0.0, 0.01, 0.0, 0.0, 0.0, 0.01, 0.02, 0.03, 0.04, 0.01, 0.07, 0.01, 0.06, 0.0, 0.0, 0.08, 0.01, 0.21, 0.06, 0.0, 0.0, 0.05, 0.01, 0.04, 0.0, 0.0, 0.01, 0.07, 0.04, 0.0, 0.01, 0.01, 0.0, 0.0, 0.04, 0.01, 0.0, 0.02, 0.01, 0.07, 0.08, 0.1, 0.02, 0.0, 0.0], "other_optical_frequencies_cm-1": [40, 53, 57, 67, 78, 92, 132, 167, 213, 244, 275, 317, 360, 380, 401, 534, 564, 582, 651, 955, 960, 1012, 1048, 1072], "highest_polar_longitudinal_frequency_cm-1": 1169}, "ground_state": {"method": "r²SCAN+U", "program": "dft", "energy_above_hull_meV_per_atom": 0, "magnetic_order": "ferromagnetic", "kind_of_order_is_decided_in_this_method": false}, "notes_on_the_results": {"notes": ["Of the 2.85 that the ions add to the mean permittivity, 0.50 comes from the vibration at 78 cm⁻¹ (kinetic energy 53% Cs, 26% O and 11% V), 0.48 from that at 80 cm⁻¹ (52% Cs, 26% O and 13% V) and 0.39 from that at 73 cm⁻¹ (63% Cs, 19% O and 11% V). The polar vibrations' mean frequency, weighted by what each adds and taken over inverse squares, is 105 cm⁻¹. That leaves out those under 73 cm⁻¹, which together add only 0.07.", "The lowest optical vibration's kinetic energy is 66% Cs and 24% O, and the highest one's 63% O and 36% P.", "For comparison, the crystal was relaxed again and calculated wholly in PBEsol, with a U of 2.4 eV on V. Its volume there is 0.8% smaller. Its gap on the k-mesh is then 2.64 eV. That gives a mean electronic permittivity of 2.82 and a static one of 6.08, with the lowest vibration at 41 cm⁻¹. That relaxation, and any run in PBEsol with phonons or Berry phases, count in this record's times, but not in its values.", "The remaining notes are on the crystal's structure and ground state.", "The magnetic order is undecided, since the lowest states are too close to rank with confidence.", "The gap depends on the order: in r²SCAN+U and on the same k-points, another state, with opposed spins and no net moment, has a gap that is 0.07 eV wider."]}, "run_times": {"this_property": ["r²SCAN+U finite-difference Γ-point phonons with their ground state (32 atoms, 36 k-points, spin-polarised): 17 min on 16 vCPUs (AMD EPYC).", "r²SCAN+U single point with Berry-phase polarisation, 49 runs (32 atoms, 48 k-points, spin-polarised): 26 to 60 s each on 16 vCPUs (AMD EPYC), summing to 33 min.", "HSE06 single point (32 atoms, 8 k-points, spin-polarised): 5.1 min on 16 vCPUs (AMD EPYC).", "HSE06 DFPT permittivity and Born charges with their ground state (32 atoms, 8 k-points, further k-points of its own for the field's response, spin-polarised): 6.4 min on 32 vCPUs (AMD EPYC).", "PBEsol+U single point, 2 runs (32 atoms, 3×3×3 k-mesh, spin-polarised): 32 to 44 s each on 4 vCPUs (AMD EPYC).", "PBEsol+U single point (32 atoms, 72 k-points, spin-polarised): 36 s on 16 vCPUs (AMD EPYC).", "PBEsol+U search for the lowest filling of the orbitals (32 atoms, 4 k-points, spin-polarised, light settings): 18 s on 4 vCPUs (AMD EPYC).", "PBEsol+U relaxation (32 atoms, 3×3×3 k-mesh, spin-polarised, 6 steps): 32 s on 16 vCPUs (AMD EPYC).", "PBEsol+U single point with band energies, 2 runs (32 atoms, 72 k-points, spin-polarised): 34 s (bands at 18 k-points) and 41 s (bands at 43 k-points) on 16 vCPUs (AMD EPYC).", "PBEsol+U DFPT Γ-point phonons, permittivity and Born charges with their ground state (32 atoms, 36 k-points, further k-points of its own for the field's response, spin-polarised): 6.9 min on 16 vCPUs (AMD EPYC).", "Together these used 21 vCPU-hours."]}}